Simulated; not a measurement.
{"material": "Pm-3m TiTc(110) on Pm-3m TmAu(110)", "family": "joints between two conductors", "design": {"substrate": "TmAu", "film": "TiTc", "fit": 1}, "method": "One abrupt interface between two stoichiometric slabs in vacuum, at 0 K, with the film strained to the substrate. Indices are on the axes of each space group's standard setting. Each crystal was relaxed beforehand in r²SCAN+rVV10 in VASP. The learned potential PET-MAD ranked its faces and endings, and with D3 chose the arrangement, and but for magnetic metals and some other magnets set the film's thinning and inner displacements and each slab's far face, which DFT holds as they are. r²SCAN+rVV10 in our DFT code (PAW, 480 eV, dipole correction) relaxed up to 6 Å on each side of the interface, and the same atoms of each slab alone, for up to three pairs of endings. The values are those of the pair with the highest work of separation less the cost of its two cuts, which is the potential's less what the bare slabs gain in DFT.", "check_against_measurements": {"summary": "The works were compared with published values for 30 pairs. The 6 pairs of solid elements, whose values rest on estimated surface energies, were 0.27 J/m² off (root mean square), but the 24 of a metal on a carbide, nitride or boride, mostly measured as liquid drops and then raised by 28% (the median by which the solid metals' calculated surface energies exceed their liquids' measured surface tensions), were 1.3 J/m² too high on average, and their differences hardly beat predicting none (1.15 against 1.26 J/m²). The work functions of 41 faces, nearly all of elements, were 0.31 eV off, and 0.11 eV too low on average. Works between other compounds, and the distance, are unchecked. About a fifth of the library was added after this comparison: most of its magnets, ordered alloys and semimetals, every crystal of over 24 atoms, and those with Pr, Nd or a noble gas.", "properties": {"work of separation": {"bar": "missed, with an error in a change of 1.18 J/m², against a bar of 0.45 and 1.44 for predicting no change", "least_change_taken_as_resolved": "1.45 J/m²"}, "contact potential": {"bar": "missed, with an error in a change of 0.41 eV, against a bar of 0.30 and 0.82 for predicting no change", "least_change_taken_as_resolved": "0.45 eV"}}}, "known_limit": "Where our DFT code holds a lanthanide's 4f shell in the core, it uses pslibrary's PAW files with an added f projector. That projector was set by agreement with VASP, so a repeat in VASP isn't wholly independent.", "warnings": ["The 4f electrons of Tm are held in the core, as for a trivalent atom, by pslibrary's PAW files with an added f projector that was set by agreement with VASP.", "Nothing tests how far the two crystals would react in time, or whether this interface could be grown. Other faces, endings or oxygen contents can give very different values."], "substrate": {"formula": "TmAu", "space_group": "Pm-3m", "lattice_lengths_A": [3.51, 3.51, 3.51], "face": "(110)", "cells_in_the_ending": 1, "outer_planes_before_relaxing": "TmAu, TmAu at 2.5 Å", "on_the_relaxed_bare_face": "each element's outermost atom lies at a depth of 0.0 Å for Tm and 0.2 Å for Au", "bare_work_function_eV": 3.62}, "film": {"formula": "TiTc", "space_group": "Pm-3m", "lattice_lengths_A": [3.088, 3.088, 3.088], "face": "(110)", "cells_in_the_ending": 1, "outer_planes_before_relaxing": "TiTc, TiTc at 2.2 Å", "on_the_relaxed_bare_face": "each element's outermost atom lies at a depth of 0.0 Å for Tc and 0.1 Å for Ti", "note": "The lattice lengths are the unstrained crystal's, and the bare levels the strained film's.", "bare_work_function_eV": 4.67}, "fit": "4 cells of TiTc(110) on 3 of TmAu(110), with [001] along [1-11], in 52.3 Å² and 78 atoms; the film is strained by −1.6% and −1.6% in the plane and +1.9% along its normal", "values": {"work_of_separation_J_per_m2": 3.27, "shortest_distance_across_A": 2.8, "contact_potential_eV": 1.05}, "standard_errors": {}, "definitions": {"work_of_separation_J_per_m2": "The energy to part the interface into two relaxed slabs, with the film still strained.", "shortest_distance_across_A": "The shortest distance between an atom of the substrate and one of the film.", "contact_potential_eV": "The film's work function less the substrate's, on the bare faces that join."}, "search": ["the learned potential PET-MAD, with D3's dispersion, relaxed 32 placings, and has a work of separation of 3.37 J/m² for this one", "TmAu ends, before relaxing and in one cell of its face, in TmAu, TmAu at 2.5 Å", "TiTc ends, before relaxing and in one cell of its face, in TiTc, TiTc at 2.2 Å", "the potential has no spin, and was given Y in place of Tm"], "other_endings": [], "bonding": "shortest distance across 2.80 Å (Tc–Au, the film's atom first); contacts within 1.17 times their covalent radii and 0.7 Å of both atoms' shortest: Tc–Au 11.5 per nm² at 2.80–3.16 Å, Tc–Tm 11.5 per nm² at 2.84–3.30 Å, Ti–Au 7.7 per nm² at 2.88–2.99 Å, Ti–Tm 7.7 per nm² at 3.04–3.07 Å", "structure": {"cell_A": [[3.51, 4.963, 0.0], [-7.019, 4.963, 0.0], [0.0, 0.0, 38.4]], "symbols": "Tm Au Tm Au Tm Au Tm Au Tm Au Tm Au Tm Au Tm Au Tm Au Tm Au Tm Au Tm Au Tm Au Tm Au Tm Au Ti Tc Ti Tc Ti Tc Ti Tc Ti Tc Ti Tc Ti Tc Ti Tc Ti Tc Ti Tc Ti Tc Ti Tc Ti Tc Ti Tc Ti Tc Ti Tc Ti Tc Ti Tc Ti Tc Ti Tc Ti Tc Ti Tc Ti Tc Ti Tc", "substrate_atoms": 30, "positions_from_the_learned_potential_A": [[-3.51, 4.96, 7.27], [-1.76, 7.44, 7.58], [-3.51, 7.44, 9.97], [-1.76, 4.96, 9.77], [-3.51, 4.96, 12.51], [-1.75, 7.44, 12.51], [-3.52, 7.39, 15.12], [-1.76, 4.96, 15.12], [-3.66, 4.81, 17.62], [-1.98, 7.26, 17.72], [3.51, 4.96, 7.27], [1.75, 2.48, 7.58], [-0.0, 2.48, 9.97], [-5.26, 4.96, 9.77], [0.0, 0.0, 12.51], [1.75, 2.48, 12.51], [0.02, 2.53, 15.11], [-5.29, 4.96, 14.94], [0.01, 0.01, 17.49], [-5.25, 7.45, 17.74], [-0.0, 4.96, 7.27], [-1.76, 2.48, 7.58], [-0.0, 7.44, 9.97], [1.75, 4.96, 9.77], [0.0, 4.96, 12.51], [-1.75, 2.48, 12.51], [0.0, 7.44, 15.13], [1.78, 4.96, 14.94], [0.16, 5.13, 17.61], [-1.53, 2.68, 17.71], [-2.61, 7.45, 31.07], [-7.0, 4.97, 31.13], [-4.37, 8.69, 28.93], [-5.25, 3.73, 28.96], [-2.61, 7.45, 26.74], [-7.0, 4.97, 26.74], [-4.37, 8.69, 24.53], [-5.25, 3.73, 24.53], [-2.63, 7.46, 22.31], [-7.0, 4.97, 22.3], [2.59, 3.75, 20.16], [-5.26, 3.76, 20.05], [0.9, 4.96, 31.07], [-3.49, 2.48, 31.13], [-0.86, 6.21, 28.93], [-1.74, 1.24, 28.96], [0.89, 4.97, 26.74], [-3.49, 2.48, 26.74], [-0.86, 6.21, 24.53], [-1.73, 1.24, 24.53], [0.89, 4.96, 22.33], [-3.49, 2.49, 22.32], [-0.87, 6.22, 20.24], [1.79, 6.17, 20.04], [-4.37, 4.96, 31.07], [-5.24, 7.45, 31.13], [-6.12, 6.21, 28.93], [-3.49, 6.21, 28.96], [-4.37, 4.97, 26.74], [-5.24, 7.45, 26.74], [-6.13, 6.21, 24.53], [-3.49, 6.21, 24.53], [-4.37, 4.98, 22.33], [-5.25, 7.45, 22.29], [-6.07, 6.17, 20.16], [-3.44, 6.27, 20.08], [-0.86, 2.48, 31.07], [-1.73, 4.97, 31.13], [-2.61, 3.73, 28.93], [0.02, 3.73, 28.96], [-0.86, 2.48, 26.74], [-1.74, 4.97, 26.74], [-2.61, 3.73, 24.53], [0.02, 3.72, 24.53], [-0.85, 2.47, 22.31], [-1.74, 4.97, 22.32], [-2.61, 3.72, 20.24], [-0.04, 3.67, 20.08]], "relaxed_positions_A": [[-3.51, 4.96, 7.27], [-1.76, 7.44, 7.58], [-3.51, 7.44, 9.97], [-1.76, 4.96, 9.77], [-3.51, 4.96, 12.51], [-1.75, 7.44, 12.51], [-3.51, 7.41, 15.01], [-1.75, 4.96, 15.06], [-3.65, 4.84, 17.44], [-1.9, 7.26, 17.48], [3.51, 4.96, 7.27], [1.75, 2.48, 7.58], [-0.0, 2.48, 9.97], [-5.26, 4.96, 9.77], [0.0, 0.0, 12.51], [1.75, 2.48, 12.51], [0.01, 2.52, 15.01], [-5.29, 4.98, 14.89], [0.0, 0.0, 17.36], [-5.26, 7.45, 17.58], [-0.0, 4.96, 7.27], [-1.76, 2.48, 7.58], [-0.0, 7.44, 9.97], [1.75, 4.96, 9.77], [0.0, 4.96, 12.51], [-1.75, 2.48, 12.51], [0.0, 7.44, 15.02], [1.78, 4.94, 14.89], [0.15, 5.09, 17.44], [-1.6, 2.67, 17.48], [-2.62, 7.45, 30.9], [-7.0, 4.97, 30.96], [-4.37, 8.69, 28.76], [-5.25, 3.73, 28.79], [-2.62, 7.45, 26.57], [-7.01, 4.97, 26.58], [-4.37, 8.69, 24.38], [-5.25, 3.73, 24.36], [-2.63, 7.46, 22.15], [-7.01, 4.97, 22.15], [2.56, 3.79, 20.02], [-5.27, 3.76, 19.88], [0.89, 4.96, 30.9], [-3.49, 2.48, 30.96], [-0.86, 6.21, 28.76], [-1.74, 1.24, 28.79], [0.89, 4.97, 26.57], [-3.5, 2.48, 26.58], [-0.87, 6.21, 24.38], [-1.74, 1.24, 24.36], [0.88, 4.96, 22.19], [-3.5, 2.48, 22.16], [-0.87, 6.2, 20.08], [1.78, 6.18, 19.88], [-4.37, 4.96, 30.9], [-5.25, 7.45, 30.96], [-6.13, 6.21, 28.76], [-3.5, 6.21, 28.79], [-4.38, 4.97, 26.57], [-5.25, 7.45, 26.58], [-6.13, 6.21, 24.38], [-3.5, 6.21, 24.36], [-4.37, 4.97, 22.18], [-5.25, 7.45, 22.12], [-6.05, 6.14, 20.02], [-3.42, 6.28, 19.88], [-0.86, 2.48, 30.9], [-1.74, 4.97, 30.96], [-2.62, 3.73, 28.76], [0.01, 3.73, 28.79], [-0.87, 2.48, 26.57], [-1.74, 4.97, 26.58], [-2.61, 3.72, 24.38], [0.01, 3.72, 24.37], [-0.85, 2.47, 22.15], [-1.74, 4.97, 22.15], [-2.62, 3.73, 20.08], [-0.06, 3.65, 19.88]], "largest_force_eV_per_A": 0.025}, "run_times": ["structure search with the learned potential PET-MAD and D3 (78 atoms): 88 s on 16 vCPUs (AMD EPYC).", "r²SCAN+rVV10 relaxation of a slab in our DFT code, 3 runs (30 to 78 atoms): 59 to 420 s each on 16 vCPUs (AMD EPYC).", "r²SCAN+rVV10 single point of a slab in our DFT code, 3 runs (30 to 78 atoms): 56 to 180 s each on 16 vCPUs (AMD EPYC, Intel Xeon)."]}